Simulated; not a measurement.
{"formula": "Pd5AuGe", "space_group": "P4/mmm", "property": "orbital make-up of the electronic states", "method": {"name": "r²SCAN, with Löwdin's projections of the states", "program": "our DFT code", "known_error": "In our tests on 61 crystals, our DFT code and VASP agreed within 0.05 eV on a centre and 1 point on a share nine times in ten, but another choice of orbitals often changes a share by 10 to 60% of itself, and typically moves a centre by 0.1 eV, or by 0.3 for an early metal's d and 0.7 for a metal's p."}, "notes": ["Our DFT code projects the states on free atoms' orbitals, made orthogonal by Löwdin's method, and our own script averages over energy, so counts and shares are approximate.", "A shell's centre is the mean energy of the middle 80% of its filled states, over all its element's atoms, and its marks are the means around their 10% and 90% points. Its count includes its share of the bonds, so a formally empty shell has one too.", "Energies are from the Fermi level, and states are counted down to −12 eV, or −17 for Ge 4s and Ge 4p. A shell may have gaps between its marks, so its centre is a mean and needn't be a level. Weight in a distant band can pull a mark far out, and the centre too.", "Densities of states are of both spins, and are converged to about 5%, except beside narrow peaks and in dips. Those at the Fermi level are averaged over about 0.1 eV, so beside a steep edge they take in its tail.", "The rest of the states lies in shells that aren't named, such as most elements' outer s, or in no orbital, as between the atoms. Most metals' empty p shells aren't projected on, so their neighbours' counts and shares take in part of that weight.", "These states are calculated without spin–orbit coupling, which would split Au 5d."], "structure": {"cell": {"a": 3.985, "c": 6.999}, "sites": [["Pd", "1a", 0, 0, 0], ["Pd", "4i", 0, 0.5, 0.2897], ["Au", "1c", 0.5, 0.5, 0], ["Ge", "1b", 0, 0, 0.5]], "relaxed_in": "r²SCAN", "starting_structure": "a calculated one from the Alexandria database"}, "values": {"filled_shells": {"Pd 4d": {"electrons_per_atom": 9.4, "centre_eV": -2.58, "lower_mark_eV": -4.9, "upper_mark_eV": -0.8}, "Au 5d": {"electrons_per_atom": 9.7, "centre_eV": -4.06, "lower_mark_eV": -5.3, "upper_mark_eV": -1.4}, "Ge 4s": {"electrons_per_atom": 1.4, "centre_eV": -9.57, "lower_mark_eV": -10.5, "upper_mark_eV": -3.3}, "Ge 4p": {"electrons_per_atom": 2.5, "centre_eV": -4.36, "lower_mark_eV": -5.8, "upper_mark_eV": -1.5}}, "states_at_the_fermi_level_per_eV_per_atom": 0.36, "mean_states_per_eV_per_atom_in_ranges_from_the_fermi_level": {"−1.5 to 0 eV": 1.38, "−0.3 to 0 eV": 0.43, "0 to 0.3 eV": 0.37, "0 to 1.5 eV": 0.31}, "shares_at_the_fermi_level_percent": {"Pd 4d": 54, "Ge 4p": 12, "Au 5d": 8, "Ge 4s": 3, "the rest": 23}, "states_at_the_fermi_level_per_eV_per_atom_of_its_element": {"Pd 4d": 0.27, "Au 5d": 0.19, "Ge 4s": 0.085, "Ge 4p": 0.3}}, "ground_state": {"method": "r²SCAN", "program": "our DFT code", "energy_above_hull_meV_per_atom": 9, "magnetic_order": "none"}, "notes_on_the_results": {"notes": ["Within 1.5 eV of the Fermi level the density of states, per eV and atom and averaged over about 0.1 eV, is highest (2.12) at −1.25 eV. Within 1.5 eV of the Fermi level it is lowest (0.20) at +1.40 eV."]}, "run_times": {"this_property": ["Our DFT code, r²SCAN single point with density of states (7 atoms, 405 k-points, 2,890-point k-mesh for the density of states): 49 s on 4 vCPUs (AMD EPYC)."]}}